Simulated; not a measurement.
{"formula": "CsAm(SO4)2", "space_group": "P-3", "property": "orbital make-up of the electronic states", "method": {"name": "r²SCAN, with Löwdin's projections of the states", "program": "our DFT code", "known_error": "In our tests on 61 crystals, our DFT code and VASP agreed within 0.05 eV on a centre and 1 point on a share nine times in ten, but another choice of orbitals often changes a share by 10 to 60% of itself, and typically moves a centre by 0.1 eV, or by 0.3 for an early metal's d and 0.7 for a metal's p."}, "notes": ["Our DFT code projects the states on free atoms' orbitals, made orthogonal by Löwdin's method, and our own script averages over energy, so counts and shares are approximate.", "A shell's centre is the mean energy of the middle 80% of its filled states, over all its element's atoms, and its marks are the means around their 10% and 90% points. Its count includes its share of the bonds, so a formally empty shell has one too.", "What a shell has below the lowest energy that is counted, as in the 2s bands of N, O and F, is left out, so its count can be short.", "Energies are from the valence-band top, and states are counted down to −12 eV, or −17 for Cs 5p. A shell may have gaps between its marks, so its centre is a mean and needn't be a level. Weight in a distant band can pull a mark far out, and the centre too.", "In reality the 5f states of Am are much changed by spin–orbit coupling and by correlation, which are left out, so their figures are only a rough guide.", "The shares of the highest filled and the lowest empty state are means over any states that are degenerate with them. Those within 0.3 eV can differ, since a flatter band nearby can outweigh that state.", "The rest of the states lies in shells that aren't named, such as most elements' outer s, or in no orbital, as between the atoms. Most metals' empty p shells aren't projected on, so their neighbours' counts and shares take in part of that weight.", "The empty d shell of Cs isn't projected on, so the other atoms' shares take in part of that weight.", "The d shell of Am is wide enough to take in part of the neighbours' states, so its weight in the filled states can be too high.", "These states are calculated without spin–orbit coupling, which would split Cs 5p.", "The remaining notes are on the crystal's structure and ground state.", "Nearly all the compounds of Am from which the hull is built are copies of like elements' compounds, so a missing competing phase is likelier than usual.", "A partly filled 5f shell has several states in r²SCAN, and a calculation can end in one that is up to 0.1 eV per atom above the lowest, with another gap and another ranking of the magnetic orders. In our tests against measurement, r²SCAN bound trivalent americium too weakly, by about 0.8 eV for each Am atom, and tetravalent by 0.4. So it can make americium divalent where it really isn't.", "The ground state's moments on americium are the spins alone, without the orbital moments that spin–orbit coupling brings. In trivalent americium, the usual kind, the orbital moment cancels the spin, so americium may really have no moment.", "r²SCAN puts the filled 5f levels of americium too high and the empty ones too low, so the real gap may be much wider than r²SCAN's, as it was by 1.5 to 2 eV in our tests of three dioxides.", "With spin–orbit coupling a gap in r²SCAN is usually too narrow, so it needn't be nearer the real one than the gap without.", "r²SCAN can choose the wrong magnetic order, or give one to a crystal that really has none."], "structure": {"cell": {"a": 5.389, "c": 8.798}, "sites": [["Cs", "1a", 0, 0, 0], ["Am", "1b", 0, 0, 0.5], ["S", "2d", "1/3", "2/3", 0.2795], ["O", "2d", "1/3", "2/3", 0.1147], ["O", "6g", 0.1032, 0.3866, 0.3394]], "relaxed_in": "r²SCAN", "starting_structure": "a guess, made by putting other elements into another crystal's structure, with its cell estimated from like compounds, by learned potentials and a fit to DFT's volumes"}, "values": {"filled_shells": {"Cs 5p": {"electrons_per_atom": 6.0, "centre_eV": -7.17, "lower_mark_eV": -7.5, "upper_mark_eV": -6.5}, "Am 6d": {"electrons_per_atom": 1.1, "centre_eV": -5.85, "lower_mark_eV": -10.1, "upper_mark_eV": -2.5}, "Am 5f": {"electrons_per_atom": 6.2, "centre_eV": -0.51, "lower_mark_eV": -2.1, "upper_mark_eV": 0.0}, "S 3p": {"electrons_per_atom": 1.2, "centre_eV": -7.61, "lower_mark_eV": -8.3, "upper_mark_eV": -5.4}, "O 2p": {"electrons_per_atom": 4.8, "centre_eV": -4.28, "lower_mark_eV": -8.2, "upper_mark_eV": -2.0}}, "shares_within_0.3_eV_of_the_valence_band_top_percent": {"Am 5f": 89, "O 2p": 9, "the rest": 2}, "shares_within_0.3_eV_of_the_conduction_band_bottom_percent": {"Am 5f": 89, "O 2p": 8, "the rest": 2}, "shares_of_the_highest_filled_state_percent": {"Am 5f": 88, "O 2p": 10, "the rest": 2}, "shares_of_the_lowest_empty_state_percent": {"Am 5f": 90, "O 2p": 7, "S 3p": 1, "the rest": 2}}, "ground_state": {"method": "r²SCAN", "program": "our DFT code", "energy_above_hull_meV_per_atom": 0, "magnetic_order": "antiferromagnetic"}, "notes_on_the_results": {"notes": ["The highest energy at which Cs 5p holds most of the states is −6.88 eV, with no empty range between that and the next filled states."]}, "run_times": {"this_property": ["Our DFT code, r²SCAN single point with density of states (24 atoms, 96 k-points, 539-point k-mesh for the density of states, spin-polarised): 9.4 min on 16 vCPUs (Intel Xeon)."]}}